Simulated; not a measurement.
{"formula": "Na2MnHfTe4", "space_group": "P2/m", "property": "effective masses", "method": {"name": "r²SCAN+rVV10 without spin–orbit coupling or phonons, as the bare bands' conductivity masses, averaged over each edge's carriers at 300 K", "program": "The DFT code and BoltzTraP2 26.3.1", "known_error": "We have no test on magnets, whose masses depend strongly on the functional."}, "notes": ["A carrier's mass is the harmonic mean over directions.", "The distance to the next band is the least at one k-point, among the states within 0.1 eV of the edge.", "Spin–orbit coupling on its heavy atoms can change the masses markedly.", "The moments are held in their order, which a real crystal may have lost at 300 K. Another order, even of nearly the same energy, can halve or double a heavy mass.", "The remaining notes are on the crystal's structure and ground state.", "r²SCAN+rVV10 can choose the wrong magnetic order, or give one to a crystal that really has none."], "caution": "Some of these results are doubtful; see the notes after them.", "values": {"electron_mass_mₑ": 0.41, "electron_masses_by_direction_mₑ": {"along b": 0.16, "along [101]": 0.86, "at 3° from [10−1]": 34}, "electron_density_of_states_mass_mₑ": 1.4, "effective_density_of_conduction_states_at_300_K_per_cm3": 4e+19, "distance_to_the_next_conduction_band_of_its_spin_eV": 0.38, "hole_mass_mₑ": 0.64, "hole_masses_by_direction_mₑ": {"along b": 0.31, "normal to the bc plane": 0.99, "along c": 2.4}, "hole_density_of_states_mass_mₑ": 1.3, "effective_density_of_valence_states_at_300_K_per_cm3": 3.6e+19, "distance_to_the_next_valence_band_of_its_spin_eV": 0.2}, "structure": {"cell": {"a": 7.28, "b": 4.162, "c": 7.759, "beta": 108.16}, "sites": [["Na", "1a", 0, 0, 0], ["Na", "1e", 0.5, 0.5, 0], ["Mn", "1f", 0, 0.5, 0.5], ["Hf", "1g", 0.5, 0, 0.5], ["Te", "2m", 0.2397, 0, 0.7153], ["Te", "2n", 0.2637, 0.5, 0.2767]], "relaxed_in": "r²SCAN+rVV10", "starting_structure": "a calculated one from the Alexandria database"}, "ground_state": {"method": "r²SCAN+rVV10", "program": "dft", "energy_above_hull_meV_per_atom": 22, "magnetic_order": "antiferromagnetic"}, "notes_on_the_results": {"notes": ["The gap of these bands, 0.26 eV, is well under HSE06's, 0.69, so a light band's mass is probably too light.", "The real crystal may be a metal, without these band edges.", "The magnetic cell is twice as large as the crystal's primitive cell. That folds the bands, so the next band can be the same one, brought from another wavevector.", "The remaining notes are on the crystal's structure and ground state.", "Calculated moments can open a gap as narrow as this crystal's in one that is really a metal, as r²SCAN's do in TaSe₂, though a real gap may also be wider."]}, "run_times": {"this_property": ["r²SCAN+rVV10 single point with band energies, 7 runs (16 atoms, 192 k-points, spin-polarised): from 45 s (bands at 44 k-points) to 3.9 min (bands at 320 k-points) on 16 vCPUs, summing to 14 min.", "BoltzTraP2, band interpolation and Boltzmann transport (16 atoms, 10 bands, 767 irreducible k-points): 29 s on 4 vCPUs (AMD EPYC).", "Together these used 3.7 vCPU-hours."]}}